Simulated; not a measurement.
{"formula": "La3Ga5SiO14", "space_group": "P3", "property": "electronic permittivity and Born charges", "method": {"name": "HSE06 perturbation theory, with the ions held, on the structure from r²SCAN", "program": "dft", "known_error": "In our tests of HSE06 on 19 crystals without moments, the electronic permittivity was typically 2% from the measured one, and at worst 35% too low."}, "notes": ["The indices and the reflectance, at normal incidence, hold well below the gap and above the vibrations, and the polarisability is by Clausius and Mossotti's relation. A single permittivity is a mean over directions, and the single index and the reflectance follow from the mean electronic permittivity. The principal indices are listed lowest first, and the birefringence is their spread.", "Tensors have x along a and y in the plane of a and b, and a Born tensor is that of the atom at its site's listed position, with a row for each direction of the field. An element's sites are numbered in the structure's order.", "The structure's stability wasn't tested in HSE06.", "The remaining notes are on the crystal's structure and ground state.", "The gap in r²SCAN is typically 20 to 30% too narrow, by our tests."], "values": {"electronic_permittivity": 3.53, "refractive_index": 1.88, "principal_refractive_indices": [1.876, 1.876, 1.885], "birefringence": 0.01, "reflectance_below_the_gap": 0.093, "electronic_polarisability_Å3_per_formula_unit": 32.2, "electronic_permittivity_tensor": [[3.52, 0, 0], [0, 3.52, 0], [0, 0, 3.55]], "born_charges_e": [{"site": "La", "mean": 4.07, "tensor": [[4.14, -0.31, -0.11], [-0.28, 4.2, 0.08], [-0.08, 0.2, 3.87]]}, {"site": "Ga1", "mean": 2.64, "tensor": [[2.51, 0.06, 0], [-0.06, 2.51, 0], [0, 0, 2.88]]}, {"site": "Ga2", "mean": 3.17, "tensor": [[3.11, 0.03, 0], [-0.03, 3.11, 0], [0, 0, 3.29]]}, {"site": "Ga3", "mean": 3.09, "tensor": [[3.13, 0.07, -0.1], [0.05, 3.0, -0.12], [-0.15, -0.07, 3.14]]}, {"site": "Si", "mean": 3.05, "tensor": [[2.96, -0.08, 0], [0.08, 2.96, 0], [0, 0, 3.25]]}, {"site": "O1", "mean": -2.22, "tensor": [[-2.18, -0.09, 0], [0.09, -2.18, 0], [0, 0, -2.29]]}, {"site": "O2", "mean": -2.01, "tensor": [[-1.81, 0.06, 0], [-0.06, -1.81, 0], [0, 0, -2.43]]}, {"site": "O3", "mean": -2.17, "tensor": [[-2.28, 0.2, -0.48], [0.28, -2.12, -0.21], [-0.43, -0.2, -2.12]]}, {"site": "O4", "mean": -2.23, "tensor": [[-1.98, -0.1, 0.18], [-0.14, -2.42, -0.46], [0.08, -0.45, -2.28]]}, {"site": "O5", "mean": -2.21, "tensor": [[-2.05, -0.33, 0.55], [-0.32, -2.27, -0.05], [0.6, 0.08, -2.31]]}, {"site": "O6", "mean": -2.09, "tensor": [[-2.5, 0.19, 0.03], [0.1, -1.91, 0.03], [-0.02, 0.03, -1.87]]}]}, "measured": ["Measured on La3Ga5SiO14 (P321): refractive index 1.9 (single crystal, in the basal plane, typical value).", "Measured on La3Ga5SiO14 (langasite, P321): refractive index 1.909 (single crystal, at 589 nm, least principal value).", "Measured on La3Ga5SiO14 (P321): size of the birefringence 0.0112 (at 589.3 nm, optically positive, prism goniometry)."], "structure": {"cell": {"a": 8.182, "c": 5.086}, "sites": [["La", "3d", 0.329, 0.0819, 0], ["Ga", "1a", 0, 0, 0.4862], ["Ga", "1b", "1/3", "2/3", 1.0194], ["Ga", "3d", 0.098, 0.6648, 0.5038], ["Si", "1c", "2/3", "1/3", 0.5542], ["O", "1a", 0, 0, 0.8424], ["O", "1c", "2/3", "1/3", 0.2372], ["O", "3d", -0.0067, 0.7928, 0.3346], ["O", "3d", 0.121, 0.5078, 0.2707], ["O", "3d", 0.2122, 0.4378, 0.7992], ["O", "3d", 0.5137, 0.3811, 0.6917]], "relaxed_in": "r²SCAN", "starting_structure": "a calculated one from the Materials Project"}, "ground_state": {"method": "r²SCAN", "program": "dft", "energy_above_hull_meV_per_atom": 1, "magnetic_order": "none"}, "run_times": {"this_property": ["HSE06 single point (23 atoms, 9 k-points): 21 s on 16 vCPUs (Intel Xeon).", "HSE06 DFPT permittivity and Born charges with their ground state (23 atoms, 9 k-points, further k-points of its own for the field's response): 97 s on 16 vCPUs (Intel Xeon).", "Together these used 31 vCPU-minutes."]}}